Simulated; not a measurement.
{"formula": "ZnPtF6", "space_group": "R-3", "property": "point defect", "of": {"defect": "Li on Zn's site"}, "method": {"name": "r²SCAN supercell at one k-point, searched from several starting structures in PBEsol, corrected for its size, and set against HSE06's band edges", "program": "VASP 6.6.1, with our DFT code for the band edges and the permittivity, and pydefect 0.10.1 for the correction", "known_error": "Twenty-four acceptors' levels were 0.26 eV from measured ones on average, and mostly too deep, and localised holes were up to 0.8 eV too deep; formation energies were 0.5 eV off for Schottky and Frenkel pairs, nearly all in halides, and a like calculation of neutral oxygen vacancies was 0.8 eV off."}, "notes": ["Charges from +3 to −1 were calculated, in a supercell of 64 atoms whose images lie 9.9 Å apart. There, at one k-point, VASP relaxed 13 defect structures with PBEsol, and then, with r²SCAN, the best at each charge that the defect held. A relaxation stops, often at its first step in the second functional, once it is predicted to gain under 4 meV more in the first or 8 meV in the second, and that gain is counted. One that runs out of steps may have up to 50 meV left. The size correction (after Kumagai and Oba) uses a static permittivity of 5.3 to 6.1 by axis.", "Only the nearest neighbours are listed, so longer bonds may be left out. In such a compound of Pt, HSE06's gap may be too wide as well as too narrow, and the levels' depths err with it. The edges' error also passes into the formation energies of charged states, and of those with a shallow or localised carrier.", "The remaining notes are on the crystal's structure and ground state.", "In our tests on compounds of Rh, Ir, Pd, Pt or Au with oxygen or a halogen, the gap in r²SCAN was typically 30 to 50% narrower than HSE06's, which may itself be too wide.", "With spin–orbit coupling a gap in r²SCAN is usually too narrow, so it needn't be nearer the real one than the gap without."], "caution": "Some of these results are doubtful; see the notes after them.", "values": {"host_band_gap_eV": 4.36, "stable_charges": [0, -1], "further_charges_may_be_stable": true, "transition_levels": [{"charges": "0/-1", "above_valence_band_eV": 1.48, "below_conduction_band_eV": 2.88, "kind": "hole localised at the defect"}], "formation_energy_with_fermi_level_at_valence_band_top_eV": {"0": 0.39, "-1": 1.87}, "formation_energy_with_fermi_level_in_mid_gap_eV": -0.31, "growth_for_these_energies": {"favours_the_defect": "most", "chemical_potentials_from_elements_at_0_K_eV": {"Li": -5.88, "Zn": -6.28}, "in_equilibrium_with": ["F₂ gas at 1000 K and 1 bar", "solid PtF₄ from the Materials Project", "solid Li₂PtF₆ from the Materials Project"]}, "unpaired_electrons": {"0": 1, "-1": 0}, "capture_of_a_carrier": {"charge_before": 0, "captures": "electron", "zero_phonon_line_eV": 2.88, "relaxation_energy_eV": 0.84, "mean_phonon_energy_meV": 65, "huang_rhys_factor": 12.9, "classical_barrier_to_nonradiative_capture_eV": 1.24, "emission_peak_if_radiative_eV": 2.04, "emission_width_at_300_K_eV": 0.6}}, "structure": {"cell": {"a": 4.971, "c": 13.79}, "sites": [["Zn", "3a", 0, 0, 0], ["Pt", "3b", 0, 0, 0.5], ["F", "18f", 0.0084, 0.3556, 0.2488]], "relaxed_in": "r²SCAN", "starting_structure": "a measured one from the Crystallography Open Database"}, "ground_state": {"method": "r²SCAN", "program": "our DFT code", "energy_above_hull_meV_per_atom": 0, "magnetic_order": "none"}, "notes_on_the_results": {"notes": ["Aligned by the mean electrostatic potential, HSE06's valence-band top lies 1.16 eV below r²SCAN's, and its conduction-band bottom 0.57 eV above r²SCAN's, whose gap is 2.62 eV with the supercell's settings. These values leave out spin–orbit coupling, which narrows the ground state's gap by 0.11 eV. Unless it is said below, a deep level stays put while those edges move, so its depth changes by that edge's shift.", "At the level (0/−1) the hole is localised on a single Pt (one with 6 F neighbours). Its energy is taken from the orbital that it empties, in the distorted cell with that orbital filled, since r²SCAN would spread it out, and moves with the valence-band top from r²SCAN to HSE06. It isn't known whether the defect can turn positive, since no starting structure put a second hole into the first one's distortion.", "At a charge of −1, it has 6 F at 1.99 to 2.03 Å, where Zn had 6 F at 2.02 Å. At a charge of 0 the defect has the localised hole. 57% of its orbital is on one Pt, with 28% in all on two F nearby. The Pt's 6 bonds to F, of 1.93 to 1.97 Å, shorten by between 0.01 and 0.08 Å. Farther out, one Li at 3.67 Å moves most, by 0.21 Å outwards.", "At a charge of 0 the defect can capture an electron from the conduction-band bottom, which frees 2.88 eV. The atoms then move, by 2.0 amu^½ Å in mass-weighted distance, and give 0.84 eV to phonons, so the emission peaks at 2.04 eV. Of that relaxation, 0.31 eV is the correction for the cell's size, mostly for the ions' polarisation beyond it. The motion and its forces are only those within the cell. By the forces that set off that motion, the phonons' mean energy is 65 meV, and so the Huang–Rhys factor is 13. That makes the band 0.55 eV wide at half its height in the cold, and 0.60 eV at 300 K. The two states' parabolas cross 1.2 eV up, which is the classical barrier to capture without light. Any error in HSE06's gap passes into these energies. Stiff modes rule the phonons' mean energy, so the Huang–Rhys factor is a lower bound. The electron is taken from its band's edge, though by this method it first traps itself in this crystal, by 1.02 eV, which would lower the zero-phonon line by as much. In our tests in GaN, this method's emission peaks were 0.15 to 0.9 eV too low.", "By this method a hole also traps itself in the perfect crystal, by 0.64 eV, so no more than the rest of its depth binds it to the defect.", "F₂ is taken as no richer than at 1000 K and 1 bar, and all else is at 0 K. With the Fermi level less than 2.49 eV below the conduction-band bottom its energy is below zero, so it would form until it had pushed the Fermi level back."]}, "run_times": {"this_property": ["Our DFT code, r²SCAN single point (8 atoms, 98 k-points): 3 s on 4 vCPUs (Intel Xeon).", "Our DFT code, HSE06 single point with band energies (8 atoms, 98 k-points, bands at 1 k-point): 16 s on 16 vCPUs (Intel Xeon).", "Our DFT code, r²SCAN single point with band energies (8 atoms, 6×6×6 k-mesh, bands at 4 k-points): 5 s on 4 vCPUs (Intel Xeon).", "Our DFT code, r²SCAN DFPT Γ-point phonons, permittivity and Born charges with their ground state (8 atoms, 196 k-points): 1.9 min on 16 vCPUs (Intel Xeon).", "pydefect, finite-size charge corrections, 19 runs: 2 to 3 s each on 4 vCPUs (AMD EPYC), summing to 39 s.", "Its runs, timed or not, include those on the perfect crystal, and any on an element, but not those behind its hull of competing phases."]}}